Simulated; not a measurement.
{"formula": "CaNbSi2O7", "space_group": "C2", "property": "electric field gradients and quadrupole couplings", "method": {"name": "r²SCAN", "program": "dft", "known_error": "In our tests on 74 crystals, none a known magnet or with a U, 83 quadrupole couplings lay typically 10% from the measured ones, but small ones can be far off, and in four salts with nearly degenerate d orbitals Fe's Mössbauer splittings were mostly 1.6 to 3 times too large."}, "notes": ["The gradients are for atoms at rest. Vzz is the tensor's principal value of largest size. A coupling is the size of eQVzz/h, for the isotope's tabulated quadrupole moment Q (Stone, IAEA, INDC(NDS)-0833, 2021). A site's number counts its element's sites in the structure's order.", "The gradients are those of the magnetic state, whose order, uneven filling of the orbitals or slight distortion can give a site a gradient or an asymmetry that the structure's symmetry forbids. Where it makes a site's atoms differ, the largest is given. An NQR line leaves out the hyperfine field of that order, which would split it.", "The remaining notes are on the crystal's structure and ground state.", "r²SCAN can choose the wrong magnetic order, or give one to a crystal that really has none."], "caution": "The crystal's structure or ground state is in some doubt; see the notes after the results.", "values": {"sites": {"Ca": {"Vzz_1e21_V_per_m2": 4.86, "asymmetry": 0.52, "isotope": "43Ca", "quadrupole_coupling_size_MHz": 4.8, "highest_NQR_line_MHz": 0.999}, "Nb": {"Vzz_1e21_V_per_m2": 6.44, "asymmetry": 0.22, "Vzz_axis": "at 14° to its shortest bond (to O)", "isotope": "93Nb", "quadrupole_coupling_size_MHz": 49.8, "highest_NQR_line_MHz": 8.27}, "Si": {"Vzz_1e21_V_per_m2": -2.5, "asymmetry": 0.62}, "O1": {"Vzz_1e21_V_per_m2": 7.9, "asymmetry": 0.32, "isotope": "17O", "quadrupole_coupling_size_MHz": 4.89, "highest_NQR_line_MHz": 1.44}, "O2": {"Vzz_1e21_V_per_m2": 6.09, "asymmetry": 0.51, "isotope": "17O", "quadrupole_coupling_size_MHz": 3.77, "highest_NQR_line_MHz": 1.08}, "O3": {"Vzz_1e21_V_per_m2": 6.38, "asymmetry": 0.66, "isotope": "17O", "quadrupole_coupling_size_MHz": 3.95, "highest_NQR_line_MHz": 1.1}, "O4": {"Vzz_1e21_V_per_m2": 4.75, "asymmetry": 0.09, "isotope": "17O", "quadrupole_coupling_size_MHz": 2.94, "highest_NQR_line_MHz": 0.881}}}, "structure": {"cell": {"a": 6.786, "b": 8.62, "c": 4.635, "beta": 100.37}, "sites": [["Ca", "2a", 0, 0, 0], ["Nb", "2a", 0, 0.6116, 0], ["Si", "4c", 0.2139, 0.2865, 0.4191], ["O", "2b", 0, 0.2257, 0.5], ["O", "4c", 0.126, 0.7954, 0.2796], ["O", "4c", 0.189, 0.4469, 0.2357], ["O", "4c", 0.2271, 0.6457, 0.7896]], "relaxed_in": "r²SCAN", "starting_structure": "a calculated one from the Open Quantum Materials Database"}, "ground_state": {"method": "r²SCAN", "program": "dft", "energy_above_hull_meV_per_atom": 44, "magnetic_order": "ferromagnetic", "kind_of_order_is_decided_in_this_method": false}, "notes_on_the_results": {"notes": ["By Löwdin's projections, Nb's d orbitals hold 3.10 electrons, and dxy + dx²−y² − (dxz + dyz)/2 − dz² is +0.55, with z along the axis of Vzz. These counts move charge from anions to cations, so they compare only between sites with like neighbours, and to about 0.03 electron. A positive imbalance makes Vzz more positive, but uneven p orbitals, which aren't counted, often outweigh it.", "The remaining notes are on the crystal's structure and ground state.", "The magnetic order is undecided, since the lowest states are too close to rank with confidence.", "The gap depends on the order: in r²SCAN and on the same k-points, another state, with opposed spins and no net moment, has a gap that is 0.15 eV wider.", "Without a U, the gap in r²SCAN of a compound with moments on an open d shell can be several times too narrow."]}, "run_times": {"this_property": ["r²SCAN single point with electric field gradients (11 atoms, 360 k-points, spin-polarised): 37 s on 16 vCPUs (AMD EPYC).", "r²SCAN single point (11 atoms, 360 k-points, spin-polarised): 32 s on 16 vCPUs (AMD EPYC).", "Together these used 18 vCPU-minutes."]}}